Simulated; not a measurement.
{"formula": "Sr10FeRu4O20", "space_group": "I4/m", "property": "Mössbauer parameters", "of": {"nucleus": "99Ru"}, "method": {"name": "r²SCAN", "program": "dft", "known_error": "In our tests its isomer shifts missed 11 measured ones by 0.06 mm/s on average, of a range of 1.9."}, "notes": ["The parameters are for atoms at rest. Velocities are for the γ ray of 89.4 keV. They are calculated without the U, on the structure and in the magnetic order that r²SCAN+U gave. The coupling is eQVzz, for the excited level's tabulated quadrupole moment Q of +231 mb (Stone, IAEA, INDC(NDS)-0833, 2021).", "The hyperfine field rests on the calculated magnetic order, leaves out its orbital and dipolar parts, which can be as large, and isn't given as a value. In our tests on two oxides, with parallel spins, it was 0.9 and 2.9 times the measured one.", "The isomer shift is against Ru metal, from the density at the nucleus by a straight line that is fitted to the measured shifts of 11 sites. Four of those are complex ions, which we calculated in salts of our own choice. We haven't compared this nucleus's calculated couplings with measured ones.", "The gradients are those of the magnetic state, whose order, uneven filling of the orbitals or slight distortion can give a site a gradient or an asymmetry that the structure's symmetry forbids.", "The gradient at Ru depends on how its open d shell is filled, which spin–orbit coupling, left out here, can change. In our tests on four salts of Fe with nearly degenerate d orbitals, the splittings were mostly 1.6 to 3 times too large.", "The remaining notes are on the crystal's structure and ground state.", "r²SCAN+U can choose the wrong magnetic order, or give one to a crystal that really has none."], "caution": "Some of these results are doubtful; see the notes after them.", "values": {"sites": {"Ru": {"isomer_shift_mm_per_s": -0.19, "quadrupole_coupling_mm_per_s": 0.28, "Vzz_1e21_V_per_m2": 3.59, "asymmetry": 0.65, "Vzz_axis": "at right angles to c (towards a neighbouring O)", "contact_hyperfine_field_T": null}}}, "structure": {"cell": {"a": 8.734, "c": 12.608}, "sites": [["Sr", "4e", 0, 0, 0.3545], ["Sr", "16i", 0.0991, 0.2964, 0.145], ["Fe", "2a", 0, 0, 0], ["Ru", "8h", 0.1988, 0.5999, 0], ["O", "4c", 0, 0.5, 0], ["O", "4e", 0, 0, 0.1612], ["O", "8h", 0.1, 0.7963, 0], ["O", "8h", 0.2996, 0.399, 0], ["O", "16i", 0.1011, 0.2988, 0.3391]], "relaxed_in": "r²SCAN+U (U = 2.5 eV on Fe)", "starting_structure": "a guess, made by putting other elements into another crystal's structure, and relaxing or resizing it with learned potentials"}, "ground_state": {"method": "r²SCAN+U", "program": "dft", "energy_above_hull_meV_per_atom": 0, "magnetic_order": "ferromagnetic", "kind_of_order_is_decided_in_this_method": false}, "notes_on_the_results": {"notes": ["At Ru, a coarser mesh of k-points changes the quadrupole coupling by 0.03 mm/s.", "At Ru the calculation gives a contact hyperfine field of −36.4 T, counted as positive along the crystal's net spin moment.", "By Löwdin's projections, Ru's d orbitals hold 6.18 electrons, and dxy + dx²−y² − (dxz + dyz)/2 − dz² is +0.17, with z along the axis of Vzz. These counts move charge from anions to cations, so they compare only between sites with like neighbours, and to about 0.03 electron. A positive imbalance makes Vzz more positive, but uneven p orbitals, which aren't counted, often outweigh it.", "The remaining notes are on the crystal's structure and ground state.", "The magnetic order is undecided, since the lowest states are too close to rank with confidence.", "The electrons with a U may settle in several states, and this is the lowest that a search found in this cell.", "The crystal comes out as a metal with its U, which suits insulators: a U favours moments, and an order of charges or orbitals that would open a gap can be missed.", "The ground state leaves out spin–orbit coupling, which is strong on Ru, and can change or remove the moments, and with them the order and any gap."]}, "run_times": {"this_property": ["r²SCAN single point, 4 runs (35 atoms, spin-polarised): from 94 s (200 k-points) to 4.4 min (75 k-points) on 16 vCPUs (AMD EPYC), summing to 9.9 min.", "r²SCAN single point with electric field gradients, 2 runs (35 atoms, spin-polarised): 2.8 min (200 k-points) and 5.9 min (5×5×5 k-mesh) on 16 vCPUs (AMD EPYC).", "Together these used 5.0 vCPU-hours."]}}